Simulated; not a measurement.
{"formula": "Rb3CuMn2Cl9", "space_group": "C2/m", "property": "a calculation that gave no result", "of": {"calculation": "a fit to the energies of spin orders", "settings": {"transition": "Néel"}}, "method": {"name": "a fit to the energies of spin orders, for the crystal as relaxed in r²SCAN+U (U = 1.7 eV on Mn)", "program": "The DFT code for the ground state"}, "notes": ["The remaining notes are on the crystal's structure and ground state.", "r²SCAN binds monovalent Cu in halides too weakly against divalent Cu and the metal, by 0.3 to 0.5 eV for each Cu atom in our tests against measurement. So it makes the real CuCl, CuBr and CuI unstable, and halides with less Cu too stable.", "r²SCAN+U can choose the wrong magnetic order, or give one to a crystal that really has none."], "caution": "The crystal's structure or ground state is in some doubt; see the notes after the results.", "structure": {"cell": {"a": 12.456, "b": 6.971, "c": 8.669, "beta": 92.15}, "sites": [["Rb", "2a", 0, 0, 0], ["Rb", "4i", 0.3298, 0, 0.6681], ["Cu", "2c", 0, 0, 0.5], ["Mn", "4i", 0.3374, 0, 0.1721], ["Cl", "2b", 0, 0.5, 0], ["Cl", "4e", 0.25, 0.25, 0], ["Cl", "4i", 0.185, 0, 0.3377], ["Cl", "8j", 0.0705, 0.2383, 0.6653]], "relaxed_in": "r²SCAN+U (U = 1.7 eV on Mn)", "starting_structure": "a calculated one from the Alexandria database"}, "ground_state": {"method": "r²SCAN+U", "program": "dft", "energy_above_hull_meV_per_atom": 6, "magnetic_order": "antiferromagnetic", "kind_of_order_is_decided_in_this_method": false}, "notes_on_the_results": {"notes": ["The calculation in r²SCAN+U (U = 1.7 eV on Mn) gave no ordering temperature. The couplings were to be fitted to the energies of collinear orders. 14 runs were made, in cells of up to 60 atoms, of which 5 are left out, for moments that changed their sizes or directions. The k-meshes have 16 to 32 points. That leaves too few to fix the couplings, so there are no values. Spins that turn over or change size with their order don't follow a Heisenberg model.", "The remaining notes are on the crystal's structure and ground state.", "The crystal's relaxation began in space group P-3m1 with 15 atoms in the primitive cell, and didn't keep that symmetry.", "Against the structure on which the magnetic orders were first compared, the lowest one's relaxation strains the crystal by up to 3.3% and shifts atoms by up to 0.25 Å.", "The crystal has moments on Cu, which has no U, and in our tests on such compounds the gap in r²SCAN+U was typically a third of HSE06's."]}, "run_times": {"this_calculation": ["r²SCAN+U single point, 14 runs (spin-polarised): from 10 s (30 atoms, 32 k-points) to 1.9 min (60 atoms, 18 k-points) on 16 vCPUs, summing to 9.9 min."]}}